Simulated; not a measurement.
{"formula": "FePd4Ag", "space_group": "Pmmm", "property": "magnetic ground state among collinear orders", "method": {"name": "r²SCAN", "program": "dft", "known_error": "On metals of V to Ni other than oxides and halides in our tests, it told rightly whether a magnet has a net moment or is an antiferromagnet in 82 of 96, made strong magnets' net moments 14% too large on average, and gave moments to 13 of 22 that have no magnetic order. Its competing phases and elements may have used any of our builds. Put on one zero, their energies agreed within 0.13 meV per atom in nine of ten, but about one magnetic run in fifty ended in another state."}, "notes": ["The moments are spins alone, and a site's is that within a sphere whose radius is about 0.4 of its atom's shortest bond.", "A label such as Pd1 counts that element's sites, in the structure's order.", "Moments that are too large can reverse the polarisation's sign, as they do in iron.", "r²SCAN puts the magnetic metals Cr, Fe and Co too low in energy beside many of their compounds, so one that has been made can seem unstable, most of all where that element is among its competing phases.", "In our tests r²SCAN made most magnetic metals' net moments too large, a few by over half. A weak moment can be several times too large, and even a large one may not be real."], "caution": "Some of these results are doubtful; see the notes after them.", "structure": {"cell": {"a": 2.794, "b": 3.81, "c": 8.423}, "sites": [["Fe", "1a", 0, 0, 0], ["Pd", "2q", 0, 0, 0.3236], ["Pd", "2t", 0.5, 0.5, 0.1566], ["Ag", "1h", 0.5, 0.5, 0.5]], "relaxed_in": "r²SCAN", "starting_structure": "a calculated one from the Alexandria database"}, "values": {"magnetic_order": "ferromagnetic", "kind_of_order_is_decided_in_this_method": true, "net_moment_μB_per_formula_unit": 4.2, "magnetisation_T": 0.55, "site_moments_μB": {"Fe": 3.5, "Pd1": 0.13, "Pd2": 0.28}, "spin_polarisation_at_fermi_level_percent": -48, "list_of_orders": [{"order": "parallel spins", "energy_meV_per_magnetic_atom": 0}, {"order": "spins opposed in none of the Fe–Fe pairs at 2.79 Å, none at 3.81 Å and half at 8.42 Å", "energy_meV_per_magnetic_atom": 6.6}, {"order": "spins opposed in none of the Fe–Fe pairs at 2.79 Å, none at 3.81 Å and all at 8.42 Å", "energy_meV_per_magnetic_atom": 15.0}, {"order": "spins opposed in half of the Fe–Fe pairs at 2.79 Å, none at 3.81 Å and none at 8.42 Å", "energy_meV_per_magnetic_atom": 76}, {"order": "spins opposed in all of the Fe–Fe pairs at 2.79 Å, none at 3.81 Å and none at 8.42 Å", "energy_meV_per_magnetic_atom": 123}]}, "ground_state": {"method": "r²SCAN", "program": "dft", "energy_above_hull_meV_per_atom": 43}, "notes_on_the_results": {"notes": ["By their coarse meshes of k-points, the list's energies can be several meV off.", "The polarisation is averaged over about 0.1 eV, and is negative since it favours the minority spin.", "This is the lowest state found from 12 collinear starts. The list's distances and energies, per Fe, are from rougher runs with fewer k-points, on the structure relaxed from parallel spins. With the two compared states relaxed and with the full k-points, the best other state of short period (spins opposed in none of the pairs at 2.79 Å, none at 3.81 Å and all at 8.42 Å) lies 14.3 meV per Fe higher. An order that turns over less often, as with two layers up and two down, or unevenly, as with one spin in four, lies closer to parallel spins, at +5.8 meV per Fe with the full k-points, but isn't counted as the best other state. The list leaves out further states, from +116 up."]}}